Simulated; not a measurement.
{"formula": "Sr3Zn8Ga3", "space_group": "C2/m", "property": "relaxed structure and formation energy", "method": {"name": "r²SCAN", "program": "dft", "known_error": "On alloys and other crystals with few anions or none in our tests, it missed measured formation enthalpies by 0.05 eV per atom and volumes by 1.5% on average. Its competing phases and elements may have used any of our builds. Put on one zero, their energies agreed within 0.13 meV per atom in nine of ten, but about one magnetic run in fifty ended in another state."}, "notes": ["A learned potential took the relaxation's first steps, and DFT finished it. No distortion of lower symmetry was looked for, except any that an order of spins or orbitals brings, so the crystal may be unstable against one.", "The hull is built from a list of measured and predicted phases of these elements, in the same method. Most of those were relaxed by a learned potential and then loosely by DFT, which in a few left the potential's cell as it was.", "The states at the Fermi level are averaged over about 0.1 eV.", "A label such as Sr1 counts that element's sites, in the structure's order.", "The formation energy is relative to fcc Sr (ferromagnetic in r²SCAN, unlike the real metal; the moments lower that metal by about 8 meV per Sr atom), hcp Zn and α-Ga.", "Our list of phases has no other structure of this formula, so none was compared."], "structure": {"cell": {"a": 16.179, "b": 4.47, "c": 9.406, "beta": 124.79}, "sites": [["Sr", "2a", 0, 0, 0], ["Sr", "4i", 0.3026, 0, 0.3028], ["Zn", "4i", 0.1323, 0, 0.8518], ["Zn", "4i", 0.1389, 0, 0.4148], ["Zn", "4i", 0.3376, 0, 0.9845], ["Zn", "4i", 0.4994, 0, 0.2934], ["Ga", "2c", 0, 0, 0.5], ["Ga", "4i", 0.3385, 0, 0.703]], "relaxed_in": "r²SCAN", "before_relaxation": {"source": "a calculated one from the Alexandria database", "space_group": "C2/m", "cell": {"a": 16.303, "b": 4.553, "c": 9.524, "beta": 124.85}, "sites": [["Sr", "2a", 0, 0, 0], ["Sr", "4i", 0.3037, 0, 0.3045], ["Zn", "4i", 0.1339, 0, 0.8527], ["Zn", "4i", 0.1399, 0, 0.4148], ["Zn", "4i", 0.3367, 0, 0.9826], ["Zn", "4i", 0.4993, 0, 0.2922], ["Ga", "2c", 0, 0, 0.5], ["Ga", "4i", 0.3378, 0, 0.7033]]}}, "values": {"formation_energy_eV_per_atom": -0.289, "energy_above_hull_meV_per_atom": 78, "cohesive_energy_eV_per_atom": 2.12, "band_gap_eV": 0.0, "states_at_fermi_level_per_eV_per_atom": 0.36, "unenhanced_sommerfeld_coefficient_mJ_per_K2_per_mol_of_atoms": 0.86, "density_g_per_cm3": 5.92, "volume_Å3_per_atom": 19.95, "magnetic_order": "none", "dimensions_of_bonding": 3, "is_polar": false, "nearest_neighbours_Å": {"Zn–Zn": 2.57, "Zn–Ga": 2.6, "Sr–Zn": 3.15}, "neighbours": {"Sr1": "12 Zn at 3.15 to 3.56 Å and 4 Ga at 3.36 Å", "Sr2": "11 Zn at 3.16 to 3.50 Å and 5 Ga (2 at 3.17, 2 at 3.45 and 1 at 3.47 Å)", "Zn1": "5 Zn (2 at 2.60, 1 at 2.80 and 2 at 2.84 Å), 1 Ga at 2.73 Å and 4 Sr (1 at 3.15, 2 at 3.16 and 1 at 3.50 Å)", "Zn2": "4 Ga (2 at 2.61, 1 at 2.78 and 1 at 2.79 Å), 2 Zn at 2.91 Å and 4 Sr (2 at 3.17, 1 at 3.20 and 1 at 3.36 Å)", "Zn3": "4 Zn (1 at 2.57, 2 at 2.60 and 1 at 2.80 Å), 1 Ga at 2.66 Å and 5 Sr (2 at 3.23, 1 at 3.35 and 2 at 3.39 Å)", "Zn4": "5 Zn (1 at 2.57, 2 at 2.84 and 2 at 2.91 Å), 3 Ga (1 at 2.60 and 2 at 2.96 Å) and 4 Sr (1 at 3.24, 1 at 3.29 and 2 at 3.56 Å)", "Ga1": "8 Zn (2 at 2.73, 2 at 2.78 and 4 at 2.96 Å) and 4 Sr at 3.45 Å [cuboctahedron]", "Ga2": "5 Zn at 2.60 to 2.79 Å and 5 Sr (2 at 3.17, 2 at 3.36 and 1 at 3.47 Å)"}, "shortest_distances_of_other_pairs_Å": {"Ga–Ga": 3.91}, "lowest_mixture_of_other_formulas": [{"formula": "SrZn5", "space_group": "Pnma", "share_of_atoms": 0.615, "formation_energy_eV_per_atom": -0.26, "structure_is_from": "the Materials Project"}, {"formula": "SrGa2", "space_group": "P6/mmm", "share_of_atoms": 0.321, "formation_energy_eV_per_atom": -0.602, "structure_is_from": "the Materials Project"}, {"formula": "Sr4Zn51", "space_group": "R-3", "share_of_atoms": 0.063, "formation_energy_eV_per_atom": -0.219, "structure_is_from": "the Materials Project"}], "energy_above_that_mixture_meV_per_atom": 78}, "notes_on_the_results": {"notes": ["No lower state came from starting with parallel spins."]}, "run_times": {"relaxation_and_ground_state": ["The learned potential PET-MAD, first guess at the structure, which DFT may not use (14 atoms): 22 s on 4 vCPUs (AMD EPYC).", "r²SCAN single point, 2 runs (14 atoms): 20 s (135 k-points, light settings) and 25 s (40 k-points, spin-polarised) on 4 vCPUs (AMD EPYC).", "r²SCAN single point, 3 runs (14 atoms): from 13 s (135 k-points, spin-polarised, light settings) to 17 s (324 k-points) on 16 vCPUs (AMD EPYC), summing to 45 s.", "r²SCAN relaxation, 2 runs (14 atoms): 18 s (135 k-points, 8 steps) and 26 s (324 k-points, 3 steps) on 16 vCPUs (AMD EPYC).", "r²SCAN single point with band energies (14 atoms, 189 k-points, bands at 214 k-points): 26 s on 16 vCPUs (AMD EPYC).", "Together these used 35 vCPU-minutes."]}}